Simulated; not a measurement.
{"formula": "CeNiSn", "space_group": "P6_3/mmc", "property": "Bader charges", "method": {"name": "r²SCAN, with Bader's analysis of the density", "program": "our DFT code", "known_error": "In our tests on over 100 crystals, our DFT code's and VASP's mean charges of an element differed by 0.01 e in the median, and by about 0.3 e at most, in perchlorates, where our DFT code's match a calculation with all the electrons."}, "notes": ["A Bader charge is not an oxidation state: in a salt it's usually smaller, and in an alloy it also counts how the atoms share the space.", "Our own script averages the atoms' charges, and gives any maximum of the density on a bond between two like atoms of a non-metal or metalloid to those atoms.", "Electrons between the atoms, as in an electride, count as an atom's unless the density has a maximum there.", "The values leave out spin–orbit coupling.", "The remaining notes are on the crystal's structure and ground state.", "A real form can lie above another if it is made at high pressure or temperature. DFT can also misrank two forms, as r²SCAN puts rutile above anatase, and hcp Co above bcc.", "r²SCAN leaves the 4f electron of trivalent Ce at the Fermi level, which can make an insulator a metal. A partly filled 4f shell has several states in r²SCAN, and a calculation can end in one that is up to 0.1 eV per atom above the lowest.", "r²SCAN can give a metal moments that are too large, or that the real one lacks, and can choose the wrong order."], "values": {"mean_charges_e": {"Ce": 1.44, "Ni": -0.69, "Sn": -0.75}, "mean_basin_volumes_Å3": {"Ce": 21.4, "Ni": 19.0, "Sn": 27.2}}, "structure": {"cell": {"a": 4.525, "c": 7.622}, "sites": [["Ce", "2a", 0, 0, 0], ["Ni", "2c", "1/3", "2/3", 0.25], ["Sn", "2d", "1/3", "2/3", 0.75]], "relaxed_in": "r²SCAN", "starting_structure": "a calculated one from the Materials Project"}, "ground_state": {"method": "r²SCAN", "program": "our DFT code", "energy_above_hull_meV_per_atom": 80, "magnetic_order": "antiferromagnetic"}, "notes_on_the_results": {"notes": ["The remaining notes are on the crystal's structure and ground state.", "The crystal lies 80 meV per atom above another structure of this formula, one built by analogy with a form of ThNiSn, in space group F-43m."]}, "run_times": {"this_property": ["Our DFT code, r²SCAN single point with Bader charges (12 atoms, 504 k-points, spin-polarised): 2.4 min on 16 vCPUs (AMD EPYC)."]}}